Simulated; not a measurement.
{"formula": "Au2InBi2", "space_group": "P6_3/mmc", "property": "optical response and colour of a metal", "method": {"name": "r²SCAN+rVV10", "program": "dft", "known_error": "In our tests on 21 metals, its reflectance near 633 nm missed the measured one by 4 percentage points in the median, but by 19 to 28 in copper, TiN and AuAl₂, and in an earlier test by 38 in VN."}, "notes": ["The spectrum is that of independent particles, without local fields or spin–orbit coupling. The free electrons' damping isn't calculated, but taken as 0.1 eV. The transitions between bands are smeared by 0.1 eV, and their lifetimes, which would smooth peaks and dips, are left out.", "A reflectance is a flat surface's at normal incidence, and the colour is that of its mirror reflection in daylight. They and ε are means over polarisations. The film is free-standing and has that mean ε, and the sunlight is AM1.5G. The sphere is far smaller than the wavelength, and a value for a range is a mean over photon energy.", "r²SCAN+rVV10 puts the filled d bands of Au too high, so any transitions from them begin too low, in a true metal by some tenths of an eV.", "The lowest plasmon is taken as the first energy at which ε₁ rises through zero with an ε₂ under 2, or under 5 if that zero is sharp. The strongest peak of energy loss can lie far higher. Over 8 eV ε₁ often grazes zero, so the plasmon can be many eV wide, and another zero could have counted. Its energy hasn't been tested against measurement."], "structure": {"cell": {"a": 4.713, "c": 13.415}, "sites": [["Au", "4f", "1/3", "2/3", 0.1486], ["In", "2b", 0, 0, 0.25], ["Bi", "4f", "1/3", "2/3", 0.577]], "relaxed_in": "r²SCAN+rVV10", "starting_structure": "a calculated one, made by putting other elements into a structure from the Materials Project or the Crystallography Open Database and relaxing it with the learned potential PET-OMat"}, "values": {"unscreened_plasma_energy_of_free_electrons_eV": 5.33, "least_unscreened_plasma_energy_over_polarisations_eV": 4.94, "polarisation_of_plasmon_and_onset": "along c", "lowest_plasmon_eV": 10.9, "interband_onset_eV": null, "reflectance_percent": {"450 nm": 64, "550 nm": 67, "633 nm": 71, "650 nm": 72}, "permittivity_at_633_nm": {"ε1": -16, "ε2": 21}, "interband_ε2": {"0.5 eV": 95, "0.75 eV": 49, "1 eV": 42, "1.25 eV": 46, "1.5 eV": 37, "2 eV": 20, "3 eV": 12, "5 eV": 4.7}, "plasmonic_quality_−ε1/ε2_at_633_nm": 0.76, "colour_CIELAB": {"L*": 86, "a*": 1, "b*": 2, "C*": 3}, "sunlight_absorbed_by_an_opaque_piece_percent": 29, "daylight_through_a_10_nm_film_percent": 20, "width_of_hyperbolic_range_eV": 0.0, "absorption_of_a_small_sphere_in_water_um2_per_um3": {"400 to 700 nm": 14, "700 to 1350 nm": 3.1}, "mean_interband_ε2_from_800_to_2500_nm": 48}, "ground_state": {"method": "r²SCAN+rVV10", "program": "dft", "energy_above_hull_meV_per_atom": 92, "magnetic_order": "none"}, "notes_on_the_results": {"notes": ["The free electrons' plasma energy is 5.33 eV (4.9 across c and 6.0 along c). The plasmon is given for light polarised along c, where the crystal conducts best. With the transitions between bands, the lowest plasmon lies at 10.90 eV, where that polarisation's ε₁ rises through zero and ε₂, with the free electrons' part, is 0.97.", "For light polarised along c, the ε₂ of the transitions between bands is already over 1 at 0.3 eV, the lowest energy that is looked at, so no onset is given. A clear window, in which it stays under 1 just above the plasmon, is looked for only where the plasmon lies under 5 eV.", "At 633 nm, depending on the polarisation, it reflects 73% across c and 69% along c, a contrast of 3 points by the unrounded values.", "The absorption of a small sphere of it in water has no strong, clear peak between 0.5 and 5 eV, but rises to 114 μm² per μm³ by 5 eV. The sphere's plasmon needs ε₁ near −3.5 and a small ε₂.", "The remaining notes are on the crystal's structure and ground state.", "Spin–orbit coupling takes the ground state's density of states at the Fermi level from 0.37 to 0.44 per eV per atom."]}, "run_times": {"this_property": ["r²SCAN+rVV10 single point with independent-particle optics (10 atoms, 324 k-points, 154 bands, k·p interpolation between the k-points): 2.1 min on 4 vCPUs (AMD EPYC)."]}}